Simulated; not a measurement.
{"formula": "Gd3Pt", "space_group": "Pnma", "property": "plasma frequency and Fermi velocity", "method": {"name": "r²SCAN", "program": "The DFT code and BoltzTraP2 26.3.1", "known_error": "In our tests on 28 metals, its plasma frequencies missed the measured ones by 13% in the median and were mostly too high, most of all in the magnets Fe and FeSn, at 1.7 and 2.6 times the measured."}, "notes": ["BoltzTraP2 interpolated the bands from 550 irreducible k-points. The sums over the Fermi surface are at 300 K, without spin–orbit coupling. The plasma frequency is Drude's, unscreened. All electrons are taken to have one mean free path λ, which isn't calculated. Correlations that make electrons heavier are left out.", "These are the figures of the magnetic order that is given, and can change much with that order.", "The remaining notes are on the crystal's structure and ground state.", "r²SCAN can choose the wrong magnetic order in a metal."], "caution": "The crystal's structure or ground state is in some doubt; see the notes after the results.", "values": {"plasma_frequency_eV": 1.59, "rms_fermi_velocity_1e5_m_per_s": 1.87, "resistivity_times_mean_free_path_1e-16_ohm_m2": 40.0, "lowest_plasma_frequency_eV": 1.52, "highest_plasma_frequency_eV": 1.71, "resistivity_times_mean_free_path_along_best_axis_1e-16_ohm_m2": 35.4, "resistivity_times_mean_free_path_along_worst_axis_1e-16_ohm_m2": 43.7, "spin_polarisation_of_current_percent": -16}, "structure": {"cell": {"a": 7.165, "b": 10.003, "c": 6.454}, "sites": [["Gd", "4c", 0.0397, 0.25, 0.157], ["Gd", "8d", 0.1798, 0.0642, 0.6665], ["Pt", "4c", 0.3828, 0.25, 0.927]], "relaxed_in": "r²SCAN", "starting_structure": "a calculated one from the Materials Project"}, "ground_state": {"method": "r²SCAN", "program": "dft", "energy_above_hull_meV_per_atom": 19, "magnetic_order": "ferromagnetic", "kind_of_order_is_decided_in_this_method": false}, "notes_on_the_results": {"notes": ["The plasma frequency is 1.71 eV along a, 1.54 along c and 1.52 along b, with a root mean square of 1.59.", "The resistivity times λ is 35.4 × 10⁻¹⁶ Ω m² along a, 41.8 along c and 43.7 along b, with a harmonic mean of 40.0.", "The mean plasma frequency is 1.03 eV for the majority spin and 1.21 eV for the minority spin, which add in squares. In these sums the two spins have 0.47 and 0.33 states per eV and atom, with root-mean-square velocities of 1.59 and 2.20 × 10⁵ m/s. With one relaxation time, the current's spin polarisation is 16%, in favour of the minority spin.", "The remaining notes are on the crystal's structure and ground state.", "The magnetic order is undecided, since the lowest states are too close to rank with confidence."]}, "run_times": {"this_property": ["r²SCAN single point with band energies, 14 runs (16 atoms, 200 k-points, spin-polarised): from 44 s (bands at 42 k-points) to 2.5 min (bands at 138 k-points) on 16 vCPUs, summing to 23 min.", "BoltzTraP2, band interpolation and Boltzmann transport, 4 runs (16 atoms): from 5 s (21 bands, 42 irreducible k-points) to 9 s (21 bands, 550 irreducible k-points) on 4 vCPUs (AMD EPYC), summing to 24 s.", "Together these used 6.1 vCPU-hours."]}}